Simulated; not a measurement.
{"fragment": "CHNH", "formula": "CH2N", "face": "TiN(100)", "about": "Part of a network of reactions for the thermal atomic layer deposition of TiN on itself. The slab was cut from the crystal at rev-vdW-DF2's lattice (a = 4.230 Å), and is 6.4 Å thick, with its lowest 50% of atoms held and N and Ti outermost. In rev-vdW-DF2 it had the lowest surface energy of 6 endings with the film's own formula, of 6 low-index faces that aren't polar, each in its smallest cell. In rev-vdW-DF2's tests of this slab with Cl, CO and an adatom, a finer k-mesh than the energies' moved an energy of adsorption by up to 0.03 eV (1.4%), a wider cell (where the site was the same) by 0.010 eV (0.5%), and more held layers by 0.12 eV (6.2%), where the percentages are of those energies' mean size. Its low work function can bring the program's warning of density in the vacuum, but 7.5 Å more vacuum moved the energies of NH₃, NH₂ and Br by under 0.001 eV (0.1% of their binding). Vibrations are taken on a rigid slab, so by the reduced mass the stretch of a bond to one of its N, other than H's, can be a quarter or more too low.", "method": "Plane-wave PAW DFT. rev-vdW-DF2 made the structures and vibrations, from starts that learned potentials proposed, and r²SCAN+rVV10, optB88-vdW and RPBE are single points on those structures. optB88-vdW is close kin to rev-vdW-DF2, so their agreement shows little, and RPBE has no dispersion, so it binds large fragments too weakly. A star marks what is adsorbed. Each fragment is alone in its cell on a clean face, where a film that grows is crowded and rough. Energies are electronic, with no zero-point energy unless they say so. The slab is Ti48N48, with its lowest 48 atoms held, in a cell of 1.07 nm² by 22.5 Å, with a dipole correction. Its k-mesh is 2×2 shifted for structures and 3×3 for energies, which are extrapolated from a Gaussian smearing of 0.2 eV. Each energy had a search for lower electronic states. rev-vdW-DF2's also tested for a magnet, and the other methods have spin only where it found one. Free molecules and solids were relaxed in rev-vdW-DF2 too, in cells and meshes of their own, and each method has one cutoff for them and the slab. Atoms count as bonded within 1.22 times the sum of their covalent radii plus 0.1 Å, and hollows of different stacking aren't told apart. Wavenumbers are with the slab held still, so by the reduced mass the stretch of a bond to one of its atoms is too low, by up to about half where that atom is much the lighter.", "search": "The learned potential PET-MAD relaxed 40 starts, which were made by docking it at random sites. It then tried 16 changes to the lowest. Another learned potential relaxed 96 more starts. DFT relaxed 2 of the proposed structures.", "known_errors": ["Against 9 binding energies of H, O and small molecules on Ru, Rh and Ir, derived from measurements, the mean absolute error was 0.33 eV (29% of the mean size) in rev-vdW-DF2, 0.49 (43%) in r²SCAN+rVV10, 0.33 (29%) in optB88-vdW and 0.29 (25%) in RPBE. In rev-vdW-DF2, all of them were too strong. RPBE's error is mostly that of NH₃ and two alkanes, which it binds too weakly or not at all. In rev-vdW-DF2, 7 differences between them of over 0.2 eV (0.61 on average) were 25% off, and 100% had the right sign. So rev-vdW-DF2 missed our pass mark (0.2 eV and 25%, with differences under 50% off and 85% right in sign). Trends between faces are barely tested. No measured case had a halogen, a precursor or a large ligand, or was on Mo or a compound.", "A random 75 early fragments were searched again, about three times as hard and from another seed. In rev-vdW-DF2 that found a state over 0.1 eV lower (3% of a mean formation energy) in 6 of them, by at most 0.8 eV. The larger ones among them had had about 50 to 65 starts on PET-MAD, where later ones have 112."], "formation_energy_eV": {"reaction": "CH4(g) + NH3(g) → CHNH* + 2.5 H2(g)", "rev-vdW-DF2": 1.84, "r²SCAN+rVV10": 1.94, "optB88-vdW": 1.68, "RPBE": 2.46, "range": "0.78 eV, 39% of their mean size (0.26 eV without RPBE)", "signs": "agree"}, "in_rev-vdW-DF2": {"bonded": "C to 1 Ti; N to 1 Ti", "bonds_to_the_slab_Å": {"C1–Ti(s)": [2.24], "N3–Ti(s)": [2.21]}, "own_bonds_Å": {"C1–H2": 1.11, "C1–N3": 1.3, "N3–H4": 1.03}, "bader_charge_e": -0.63, "bader_charges_e": {"C1": 0.29, "H2": -0.02, "N3": -1.22, "H4": 0.32}, "work_function_eV": {"clean": 3.17, "with_it": 3.14}, "d_band_centre_of_the_bonded_atoms_when_clean_eV": 0.79, "largest_move_of_a_slab_atom_Å": 0.19, "wavenumbers_cm-1": "154 208 293 334 437 511 989 1115 1323 1428 2826 3271", "poses_and_their_eV_above_it_on_the_structures_mesh": [["C to 1 Ti; N to 1 Ti", 0.0], ["C to 1 N and 1 Ti; N to 1 Ti", 0.36]], "structure_Å": "C1 0.00 0.00 2.09; H2 -0.26 -0.39 3.10; N3 0.72 1.09 2.06; H4 0.99 1.49 2.97; Ti(s) -0.49 -0.74 0.04; Ti(s) 1.16 1.74 0.00"}, "run_times": ["a search for a fragment's poses with the learned potential PET-MAD (100 atoms): 163 s on 16 vCPUs (Intel Xeon).", "relaxations with a learned potential, and not DFT (100 atoms): 12 s on one shared H100.", "rev-vdW-DF2 relaxation of a slab, 3 runs (96 to 100 atoms): 66 to 100 s each on 16 vCPUs (AMD EPYC, Intel Xeon).", "rev-vdW-DF2 single point on a slab, with a search for lower electronic states, 3 runs (96 to 100 atoms): 50 to 317 s each on 16 vCPUs (AMD EPYC, Intel Xeon).", "r²SCAN+rVV10 single point on a slab, with a search for lower electronic states, 2 runs (96 to 100 atoms): 131 to 149 s each on 16 vCPUs (AMD EPYC).", "optB88-vdW single point on a slab, with a search for lower electronic states, 2 runs (96 to 100 atoms): 71 to 105 s each on 16 vCPUs (AMD EPYC, Intel Xeon).", "RPBE single point on a slab, with a search for lower electronic states, 2 runs (96 to 100 atoms): 47 to 53 s each on 16 vCPUs (AMD EPYC, Intel Xeon).", "rev-vdW-DF2 force constants of an adsorbate by finite differences in the DFT code (100 atoms): 1,556 s on 16 vCPUs (Intel Xeon)."]}